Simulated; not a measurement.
{"material": "amorphous Si₈₆Ba₁₄ oxynitride with 83% N", "family": "silicate glasses and oxynitrides", "design": {"base": "Si", "second": "Ba", "second_percent": 14, "third": null, "third_percent": 0, "fourth": null, "fourth_percent": 0, "nitrogen": 83}, "nominal_atomic_percent": {"Ba": 6.05, "N": 47.14, "O": 9.65, "Si": 37.16}, "method": "One cell of this glass, which learned potentials quenched from the melt and DFT then relaxed. One cell's values scatter about the glass's. Springs kept the hot anions from pairing. So fast a quench leaves more disorder than a real glass has, and the composition may really crystallise or unmix. VASP then calculated the cells in r²SCAN+rVV10 at one k-point, without spin. A cell counts as relaxed if no force is over 0.15 eV/Å. A learned potential proposes how the ions follow a strain or a field, and directions in which it slides are pinned. That can leave one cell's modulus a fifth too high. The moduli are Voigt's averages, an upper bound. Neighbours are counted within 1.32 times the cation's usual distance to its three nearest anions, and their means are over the cations. The mean bond length averages each kind of bond's median. The formation energy is from the elements' crystals and molecules, whose runs had their own cutoff and k-meshes, with no correction. The electrons' responses are plain r²SCAN's. The spectrum is of independent electrons on a finer mesh, with the empty bands raised by HSE06's shift. Tauc's line is fitted where α is 30,000 to 200,000 per cm, and no gap is given where it ends well below the cells' lowest transitions. The index is at 633 nm, from ε∞ in a finite field, with that spectrum's dispersion.", "check_against_measurements": {"summary": "Against measurements on dense films and bulk glasses of oxides and oxynitrides, this method's mean error, and its root-mean-square error in a change, were: density 1% low and 5% (45 cases); Young's modulus 18% low and 21% (29 cases); index 1% high and 3% (34 cases); dielectric constant κ 3% low and 37% (76 cases); Tauc gap 13% low and 23% (31 cases, and 1 with no value). Over amorphous materials of all sorts, they were 1% high and 2% for 50 bond lengths, and 1% high and 13% for 53 coordination numbers. No formation energy or thermal conductivity was compared.", "properties": {"density": {"bar": "met", "least_change_taken_as_resolved": "12%"}, "Young's modulus": {"bar": "missed, with an error in a change of 21% (23% among films), against a bar of 11% and 64% for predicting no change", "least_change_taken_as_resolved": "26%"}, "refractive index": {"bar": "missed, with an error in a change of 4.1% among films, against a bar of 3.5% and 19% for predicting no change", "least_change_taken_as_resolved": "7%"}, "dielectric constant κ": {"bar": "missed, with an error in a change of 37% (45% among films), against a bar of 15% and 90% for predicting no change", "least_change_taken_as_resolved": "57%"}, "Tauc gap": {"bar": "missed, with an error in a change of 23%, against a bar of 9% and 39% for predicting no change", "least_change_taken_as_resolved": "26%"}, "mean bond length": {"bar": "missed, with an error in a change of 2.7% among films, against a bar of 2% and 22% for predicting no change", "least_change_taken_as_resolved": "4%"}, "mean coordination number": {"bar": "missed, with an error in a change of 13% (15% among films), against a bar of 10% and 69% for predicting no change", "least_change_taken_as_resolved": "17%"}}}, "atoms_in_the_cell": {"Ba": 6, "N": 46, "O": 9, "Si": 36}, "density_g_per_cm3": 3.501, "youngs_modulus_gpa": 165.188, "mean_coordination": 4.595, "mean_bond_length_angstrom": 2.061, "formation_energy_ev_per_atom": -1.447, "static_dielectric_constant": 9.02, "refractive_index": 1.959, "tauc_gap_ev": 4.611, "bulk_modulus_gpa": 119.343, "shear_modulus_gpa": 65.07, "electronic_dielectric_constant": 3.729, "hse06_gap_between_levels_at_gamma_ev": 4.027, "failures": [], "structure_from_the_learned_potential": {"cubic_cell_side_angstrom": 10.768, "positions_angstrom": {"Ba": [[5.179, 6.729, 10.643], [7.308, 9.71, 3.804], [8.568, 2.801, 4.969], [2.868, 4.139, 8.151], [0.749, 8.031, 2.594], [1.751, 10.488, 9.997]], "N": [[0.064, 9.421, 5.865], [3.739, 1.589, 6.229], [3.921, 0.703, 8.983], [0.371, 6.244, 9.068], [8.034, 9.5, 6.748], [9.105, 9.781, 10.615], [0.404, 5.37, 1.179], [3.573, 2.209, 3.543], [6.948, 8.577, 1.127], [3.796, 6.893, 6.777], [1.547, 0.391, 4.815], [10.027, 1.308, 6.351], [3.021, 4.35, 1.88], [7.566, 3.107, 8.29], [3.697, 7.01, 2.541], [10.472, 1.643, 0.205], [2.463, 8.177, 4.806], [2.979, 8.131, 9.156], [9.262, 4.885, 7.169], [1.409, 3.068, 5.698], [9.008, 7.019, 10.767], [6.315, 3.017, 2.16], [2.825, 9.775, 6.964], [7.755, 5.659, 4.753], [6.797, 6.047, 2.173], [9.583, 4.193, 10.09], [1.138, 5.863, 6.423], [2.548, 5.378, 4.492], [1.698, 3.384, 10.491], [6.112, 0.718, 7.381], [10.559, 5.026, 4.011], [4.041, 9.835, 3.301], [0.742, 8.233, 0.003], [9.029, 7.347, 2.874], [5.073, 4.751, 3.834], [6.895, 4.551, 10.738], [5.39, 8.71, 7.366], [7.669, 0.63, 1.045], [6.536, 10.151, 9.438], [10.651, 2.969, 8.328], [5.494, 7.474, 4.593], [6.072, 2.093, 4.765], [8.822, 4.407, 2.373], [2.351, 1.111, 1.637], [0.737, 2.838, 2.562], [9.435, 7.187, 6.663]], "O": [[5.024, 0.811, 1.573], [10.17, 8.846, 8.506], [2.586, 6.023, 10.528], [9.348, 0.325, 4.075], [5.097, 4.234, 8.837], [5.969, 1.996, 10.211], [10.511, 0.011, 1.912], [6.658, 6.378, 6.946], [1.684, 1.285, 7.755]], "Si": [[0.62, 1.368, 1.668], [1.935, 4.783, 0.591], [5.562, 0.768, 9.069], [9.557, 8.856, 6.956], [8.176, 6.051, 6.409], [7.397, 9.826, 0.12], [2.504, 1.836, 5.024], [0.477, 2.128, 7.016], [9.953, 8.4, 10.104], [0.121, 3.04, 10.016], [9.364, 0.421, 0.713], [10.529, 6.091, 7.432], [1.097, 4.703, 5.108], [10.536, 4.295, 2.402], [3.75, 0.474, 2.543], [1.704, 7.255, 9.778], [5.316, 3.06, 3.602], [6.315, 1.678, 1.092], [1.785, 9.583, 5.617], [3.155, 0.596, 7.526], [3.684, 8.441, 7.7], [2.509, 6.657, 5.668], [3.589, 5.446, 3.133], [10.48, 0.226, 5.19], [9.001, 5.797, 3.554], [5.41, 1.52, 6.124], [6.716, 9.822, 7.668], [5.443, 7.315, 6.351], [2.475, 2.785, 2.245], [7.996, 7.304, 1.503], [9.065, 3.742, 8.442], [10.119, 5.725, 10.501], [6.474, 3.673, 9.404], [3.945, 8.212, 3.705], [6.259, 6.041, 3.838], [7.237, 4.453, 1.559]]}}, "structure_relaxed_by_dft": {"cubic_cell_side_angstrom": 10.755, "positions_angstrom": {"Ba": [[5.173, 6.732, 10.629], [7.26, 9.73, 3.794], [8.569, 2.797, 4.943], [2.854, 4.128, 8.114], [0.741, 8.05, 2.612], [1.692, 10.499, 9.95]], "N": [[0.068, 9.402, 5.843], [3.739, 1.602, 6.219], [3.902, 0.728, 8.99], [0.369, 6.234, 9.057], [8.029, 9.504, 6.738], [9.096, 9.771, 10.606], [0.407, 5.346, 1.166], [3.591, 2.195, 3.543], [6.933, 8.579, 1.146], [3.795, 6.888, 6.776], [1.558, 0.383, 4.791], [10.012, 1.285, 6.328], [3.016, 4.335, 1.879], [7.534, 3.084, 8.278], [3.708, 7.003, 2.539], [10.455, 1.656, 0.245], [2.474, 8.168, 4.797], [2.984, 8.135, 9.16], [9.248, 4.871, 7.16], [1.395, 3.06, 5.682], [8.991, 7.013, 10.755], [6.309, 3.022, 2.162], [2.822, 9.77, 6.962], [7.743, 5.644, 4.749], [6.796, 6.045, 2.176], [9.557, 4.185, 10.071], [1.132, 5.861, 6.409], [2.544, 5.371, 4.487], [1.699, 3.377, 10.455], [6.091, 0.716, 7.382], [10.542, 5.021, 3.999], [4.089, 9.826, 3.319], [0.746, 8.23, 0.003], [9.018, 7.349, 2.877], [5.066, 4.745, 3.841], [6.884, 4.557, 10.719], [5.398, 8.702, 7.369], [7.666, 0.636, 1.05], [6.53, 10.155, 9.437], [10.609, 2.924, 8.326], [5.494, 7.47, 4.596], [6.079, 2.097, 4.766], [8.81, 4.402, 2.363], [2.355, 1.089, 1.653], [0.74, 2.821, 2.576], [9.415, 7.181, 6.655]], "O": [[5.027, 0.809, 1.565], [10.168, 8.834, 8.493], [2.59, 6.008, 10.507], [9.347, 0.325, 4.024], [5.075, 4.239, 8.82], [5.956, 2.007, 10.209], [10.544, 10.71, 1.887], [6.648, 6.355, 6.944], [1.691, 1.302, 7.735]], "Si": [[0.635, 1.347, 1.689], [1.942, 4.766, 0.582], [5.547, 0.776, 9.073], [9.547, 8.849, 6.942], [8.167, 6.038, 6.402], [7.384, 9.82, 0.13], [2.499, 1.833, 5.016], [0.46, 2.113, 7.005], [9.939, 8.388, 10.097], [0.112, 3.035, 10.007], [9.358, 0.414, 0.722], [10.512, 6.081, 7.424], [1.089, 4.697, 5.097], [10.523, 4.284, 2.393], [3.762, 0.468, 2.545], [1.706, 7.25, 9.772], [5.316, 3.061, 3.605], [6.314, 1.688, 1.094], [1.793, 9.57, 5.603], [3.162, 0.606, 7.515], [3.69, 8.439, 7.702], [2.51, 6.65, 5.663], [3.585, 5.437, 3.127], [10.469, 0.215, 5.16], [8.985, 5.798, 3.548], [5.412, 1.543, 6.132], [6.714, 9.822, 7.668], [5.444, 7.31, 6.355], [2.485, 2.768, 2.255], [7.984, 7.307, 1.507], [9.038, 3.721, 8.428], [10.102, 5.709, 10.49], [6.457, 3.68, 9.39], [3.968, 8.197, 3.712], [6.248, 6.036, 3.837], [7.227, 4.452, 1.549]]}}, "run_times": ["melt and quench on the learned potential PET-MAD-S 1.6 (with VASP's single points, to correct its pressure), 6 runs (97 to 102 atoms): 5,906 to 9,650 s each on 4 vCPUs (AMD EPYC, Intel Xeon).", "r²SCAN+rVV10 relaxation in VASP, 6 runs (97 to 102 atoms): 317 to 1,073 s each on 16 vCPUs (AMD EPYC, Intel Xeon).", "r²SCAN response to a field in VASP, 4 runs (97 to 102 atoms): 620 to 1,733 s each on 16 vCPUs (AMD EPYC, Intel Xeon).", "r²SCAN+rVV10 force constants in VASP, 4 runs (97 to 102 atoms): 595 to 760 s each on 16 vCPUs (AMD EPYC).", "r²SCAN+rVV10 elastic constants in VASP, 6 runs (97 to 102 atoms): 777 to 1,503 s each on 16 vCPUs (AMD EPYC, Intel Xeon).", "HSE06 levels in VASP, 4 runs (97 to 102 atoms): 122 to 231 s each on 16 vCPUs (AMD EPYC, Intel Xeon).", "r²SCAN optical spectrum in VASP, 4 runs (97 to 102 atoms): 420 to 964 s each on 16 vCPUs (AMD EPYC, Intel Xeon)."]}